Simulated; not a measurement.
{"formula": "MnSn2SbS5", "space_group": "Cmc2_1", "property": "orbital make-up of the electronic states", "method": {"name": "r²SCAN+rVV10, with Löwdin's projections of the states", "program": "our DFT code", "known_error": "In our tests on 61 crystals, our DFT code and VASP agreed within 0.05 eV on a centre and 1 point on a share nine times in ten, but another choice of orbitals often changes a share by 10 to 60% of itself, and typically moves a centre by 0.1 eV, or by 0.3 for an early metal's d and 0.7 for a metal's p."}, "notes": ["Our DFT code projects the states on free atoms' orbitals, made orthogonal by Löwdin's method, and our own script averages over energy, so counts and shares are approximate.", "A shell's centre is the mean energy of the middle 80% of its filled states, over all its element's atoms, and its marks are the means around their 10% and 90% points. Its count includes its share of the bonds, so a formally empty shell has one too.", "Energies are from the Fermi level, and states are counted down to −12 eV, or −17 for Sn 5s, Sn 5p, Sb 5s, Sb 5p and S 3p. A shell may have gaps between its marks, so its centre is a mean and needn't be a level. Weight in a distant band can pull a mark far out, and the centre too.", "Densities of states are of both spins, and are converged to about 5%, except beside narrow peaks and in dips. Those at the Fermi level are averaged over about 0.1 eV, so beside a steep edge they take in its tail.", "The rest of the states lies in shells that aren't named, such as most elements' outer s, or in no orbital, as between the atoms. Most metals' empty p shells aren't projected on, so their neighbours' counts and shares take in part of that weight.", "These states are calculated without spin–orbit coupling, which would split Sb 5p and Sn 5p.", "The remaining notes are on the crystal's structure and ground state.", "A non-collinear magnetic order, of which none was calculated, may be lower.", "r²SCAN+rVV10 can give a metal moments that are too large, or that the real one lacks, and can choose the wrong order."], "caution": "The crystal's structure or ground state is in some doubt; see the notes after the results.", "values": {"filled_shells": {"Mn 3d": {"electrons_per_atom": 5.3, "centre_eV": -3.08, "lower_mark_eV": -4.5, "upper_mark_eV": -1.1}, "Sn 5s": {"electrons_per_atom": 1.8, "centre_eV": -5.61, "lower_mark_eV": -9.8, "upper_mark_eV": -0.8}, "Sn 5p": {"electrons_per_atom": 1.8, "centre_eV": null, "lower_mark_eV": null, "upper_mark_eV": -1.1}, "Sb 5s": {"electrons_per_atom": 1.9, "centre_eV": -8.35, "lower_mark_eV": -13.5, "upper_mark_eV": -1.1}, "Sb 5p": {"electrons_per_atom": 2.3, "centre_eV": null, "lower_mark_eV": null, "upper_mark_eV": -1.9}, "S 3p": {"electrons_per_atom": 4.6, "centre_eV": -3.06, "lower_mark_eV": -5.9, "upper_mark_eV": -1.0}}, "states_at_the_fermi_level_per_eV_per_atom": 0.13, "mean_states_per_eV_per_atom_in_ranges_from_the_fermi_level": {"−1.5 to 0 eV": 0.5, "−0.3 to 0 eV": 0.23, "0 to 0.3 eV": 0.18, "0 to 1.5 eV": 0.12}, "shares_at_the_fermi_level_percent": {"S 3p": 55, "Mn 3d": 19, "Sn 5s": 10, "Sn 5p": 6, "Sb 5s": 4, "Sb 5p": 2, "the rest": 5}, "states_at_the_fermi_level_per_eV_per_atom_of_its_element": {"Mn 3d": 0.22, "Sn 5s": 0.056, "Sn 5p": 0.032, "Sb 5s": 0.04, "Sb 5p": 0.024, "S 3p": 0.13}}, "structure": {"cell": {"a": 3.874, "b": 17.596, "c": 12.485}, "sites": [["Mn", "4a", 0, 0.0628, 0], ["Sn", "4a", 0, 0.3592, 0.3138], ["Sn", "4a", 0, 0.3979, 0.9707], ["Sb", "4a", 0, 0.3045, 0.6802], ["S", "4a", 0, 0.0284, 0.3694], ["S", "4a", 0, 0.1598, 0.6686], ["S", "4a", 0, 0.192, 0.0289], ["S", "4a", 0, 0.2167, 0.3307], ["S", "4a", 0, 0.4761, 0.5902]], "relaxed_in": "r²SCAN+rVV10", "starting_structure": "a calculated one from the Alexandria database"}, "ground_state": {"method": "r²SCAN+rVV10", "program": "our DFT code", "energy_above_hull_meV_per_atom": 118, "magnetic_order": "antiferromagnetic"}, "notes_on_the_results": {"notes": ["Part of Sn 5p lies far down, among the s bands, which pull its lower mark down to −13.2 eV, and can pull its centre too, which comes out at −4.45 eV, so neither is given as a value.", "Part of Sb 5p lies far down, among the s bands, which pull its lower mark down to −12.9 eV, and can pull its centre too, which comes out at −4.98 eV, so neither is given as a value.", "Within 1.5 eV of the Fermi level the density of states, per eV and atom and averaged over about 0.1 eV, is highest (0.63) at −1.10 eV. Unaveraged, it is under 0.002, as in a gap or a very light band, from about +0.53 to +1.13 eV.", "The remaining notes are on the crystal's structure and ground state.", "Against the structure on which the magnetic orders were first compared, the lowest one's relaxation strains the crystal by up to 1.2% and shifts atoms by up to 0.09 Å.", "The ground state's bands, in r²SCAN+rVV10, touch or overlap only slightly, and that functional can close a real gap."]}, "run_times": {"this_property": ["Our DFT code, r²SCAN+rVV10 single point with density of states (36 atoms, 60 k-points, 432-point k-mesh for the density of states, spin-polarised): 10 min on 16 vCPUs (AMD EPYC)."]}}